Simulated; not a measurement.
{"formula": "Ba2Au6GeSi", "space_group": "C2/m", "property": "Bader charges", "method": {"name": "r²SCAN, with Bader's analysis of the density", "program": "our DFT code", "known_error": "In our tests on over 100 crystals, our DFT code's and VASP's mean charges of an element differed by 0.01 e in the median, and by about 0.3 e at most, in perchlorates, where our DFT code's match a calculation with all the electrons."}, "notes": ["A Bader charge is not an oxidation state: in a salt it's usually smaller, and in an alloy it also counts how the atoms share the space.", "Our own script averages the atoms' charges, and gives any maximum of the density on a bond between two like atoms of a non-metal or metalloid to those atoms.", "Electrons between the atoms, as in an electride, count as an atom's unless the density has a maximum there.", "The values leave out spin–orbit coupling."], "structure": {"cell": {"a": 11.724, "b": 6.786, "c": 7.169, "beta": 122.86}, "sites": [["Ba", "4i", 0.2837, 0, 0.8487], ["Au", "4i", 0.2537, 0, 0.3238], ["Au", "8j", 0.0346, 0.2172, 0.3251], ["Ge", "2a", 0, 0, 0], ["Si", "2d", 0, 0.5, 0.5]], "relaxed_in": "r²SCAN", "starting_structure": "a calculated one from the Alexandria database"}, "values": {"mean_charges_e": {"Ba": 1.4, "Au": -0.71, "Ge": 0.27, "Si": 1.2}, "mean_basin_volumes_Å3": {"Ba": 27.2, "Au": 26.2, "Ge": 17.3, "Si": 10.5}}, "ground_state": {"method": "r²SCAN", "program": "our DFT code", "energy_above_hull_meV_per_atom": 64, "magnetic_order": "none"}, "notes_on_the_results": {"notes": ["The remaining notes are on the crystal's structure and ground state.", "The crystal's structure is within 0.1 Å of space group R-3m."]}, "run_times": {"this_property": ["Our DFT code, r²SCAN single point with Bader charges (10 atoms, 384 k-points): 22 s on 16 vCPUs (Intel Xeon)."]}}